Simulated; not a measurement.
{"property": "hyperfine couplings of a paramagnetic defect, as ESR and ENDOR would see them", "host": "β-Ga₂O₃", "formula": "Ga2O3", "defect": "Mg on a site of Ga next to Mg on a site of Ga", "symbol": "Mg_Ga–Mg_Ga", "charge": 0, "spin_S": "1", "lies_on": "site 1 of Ga's 2 kinds (4 O at a mean 1.84 Å in the crystal) and site 2 of Ga's 2 kinds (6 O at a mean 2.00 Å in the crystal)", "method": "Every coupling is calculated by DFT, and not measured, in the plane-wave PAW program VASP 6.6.1 (a patched build), with the tensors as in Szász, Hornos, Marsman and Gali (Phys. Rev. B 88, 075202). Each is under its method's name: the screened hybrid HSE06; DD-PBE0, an unscreened hybrid with a share of 1/ε∞ = 0.265 of exact exchange (with ε∞ from r²SCAN in our DFT code); the meta-GGA r²SCAN; or the GGA PBEsol. With less exact exchange a trapped carrier tends to spread further. The cell has 170 sites, on r²SCAN's lattice from our DFT code, with the Γ point alone, a cutoff of 405 eV and the PAW files Ga_d_GW, Mg_pv and O. The starting structure and the spin came from an earlier search over sites, shapes and spins, in r²SCAN and HSE06 in our DFT code. HSE06 relaxed it at that spin, aiming at forces under 0.05 eV/Å. Each method was then made self-consistent at that one structure and spin, from HSE06's orbitals. The contact term includes VASP's perturbative term for the core's polarisation at O, which VASP finds with a GGA's potential in every method. It leaves out the frozen core's polarisation at Ga and Mg. No zero-field splitting is given, since this method can't give one for spins on heavier atoms or on separate anions. The calculation is scalar-relativistic, with no spin–orbit coupling, and so has no g shift and no orbital term. It has no vibrations either. Nuclear spins, moments and abundances are from EasySpin's table, after Stone (IAEA INDC(NDS)-0658 and 0650).", "lab_check": "For nuclei other than transition-metal guests' own, the method passed its check against 73 measured couplings of 45 centres: HSE06's median error in a coupling's size was 7%, with 65 within 30%. DD-PBE0's was 7%, r²SCAN's 10% and PBEsol's 19%. HSE06's median error in 16 measured quadrupole couplings' sizes was 8%, and 58 of 71 centres had the point group of their source's model. Signs weren't checked, and many of the measured values were read from abstracts or from others' tables. Another 8 measured centres have no finished calculation.", "known_error": "In tests in HSE06 on a few centres, the largest coupling of the atom with the most spin changed by up to 7% in a cell twice as large (5 centres, in SiC, AlN, Si₃N₄ and HfO₂), by up to 3% with a higher cutoff and finer grids (9 centres), and by under 1% when relaxed further (10). In the first two of those tests, weaker couplings changed by up to 11% and 6%. All of those were at the Γ point. For five more centres in smaller cells of InGaZnO₄, In₂O₃ and ZnO, three of them at a mean-value point, the higher cutoff and finer grids changed none by over 4%. In narrower gaps the spin reaches further, and the errors are larger: for Se⁺ in Si, in PBEsol, 512 sites on a mesh changed the nearest Si's coupling by about 20%, and a weaker one by over a factor of two. Each PAW file was tested on a few small radicals or free ions, against all-electron X2C in PySCF in the same functional, with the coupling's operator by our own code. Each isotope below has VASP's error in a for the worst test with s-like spin, and for the worst with pure p or d spin, whose a comes from polarisation alone, where there was such a test. Those errors are percentages of the all-electron HSE06 value, and a positive one lies on the side away from zero. With p or d spin, much of r²SCAN's and PBEsol's difference from HSE06 in a is this error in the core's treatment, so b and the atoms' spins compare the functionals more fairly. The field gradients weren't tested in that way. Quadrupole couplings of B, Zn, Ga, Ge and In may be somewhat off. Searching 61 defects again, with three times the random moves, found a lower state at 7 of their 183 stable charges (4%).", "definitions": "Couplings are for H = S·A·I, with the state's whole spin S, and include the sign of the isotope's magnetic moment. The isotropic part a is the contact term. The axial part b is half of the dipolar principal value of largest size, so an axial tensor has a + 2b along its axis and a − b across it. At g = 2, 28.0 MHz splits a line by 1 mT. Vzz is the electric field gradient's principal value of largest size, and η is |Vxx − Vyy|/|Vzz|. In the methods other than HSE06, b and Vzz are from the principal values whose axes lie nearest to HSE06's. An atom's spin is the net spin, in electrons, of all the space that is nearer to it than to any other atom, so a vacancy's is shared among its neighbours. The parts by angular momentum are those within its PAW sphere, which misses much of a diffuse orbital and can take in some of a neighbour's. Places are in Å from the defect's middle. They and the axes are in the Cartesian frame of the primitive cell below. A small v is a vacancy.", "structure_in_HSE06": {"in_words": "One Mg lies on a 4-fold site of Ga, with 4 O at 1.87 to 1.99 Å. One Mg lies on a 6-fold site of Ga, with 6 O at 2.01 to 2.13 Å. Those two atoms are 3.57 Å apart.", "atoms_as_element_x_y_z_spin": ["Mg 1.58 -0.77 0.33 -0.01", "Mg -1.58 0.77 -0.33 0.00", "O 1.85 -0.76 2.18 0.02", "O 2.85 -0.77 -1.08 0.00", "O 0.48 0.82 -0.07 0.79", "O 0.46 -2.34 -0.15 0.70", "O -1.86 2.34 0.89 0.01", "O -1.78 -0.83 0.87 0.03", "O -3.48 0.76 -1.05 0.00", "O -1.36 2.35 -1.73 0.00", "O -1.39 -0.83 -1.73 0.00", "O 0.96 -2.28 -2.48 0.25"]}, "spin_on_all_atoms_by_element": {"HSE06": {"Ga": -0.04, "Mg": -0.01, "O": 2.05}, "DD-PBE0": {"Ga": -0.04, "Mg": -0.01, "O": 2.05}, "r²SCAN": {"Ga": -0.04, "Mg": -0.01, "O": 2.05}, "PBEsol": {"Ga": -0.03, "Mg": -0.01, "O": 2.03}}, "isotopes": {"²⁵Mg": {"I": "5/2", "γ/2π_MHz/T": -2.608, "Q_barn": 0.199, "natural_abundance_percent": 10.0, "tests_on_radicals": {"with s-like spin": {"all_electron_a_in_HSE06_MHz": -177, "VASP's_error_percent": {"HSE06": 0, "r²SCAN": -6, "PBEsol": 0}}, "VASP's_error_in_b_in_HSE06_percent": 1}}, "¹⁷O": {"I": "5/2", "γ/2π_MHz/T": -5.774, "Q_barn": -0.0256, "natural_abundance_percent": 0.038, "tests_on_radicals": {"with s-like spin": {"all_electron_a_in_HSE06_MHz": -275, "VASP's_error_percent": {"HSE06": 3, "r²SCAN": 15, "PBEsol": 6}}, "with pure p spin": {"all_electron_a_in_HSE06_MHz": -58.8, "VASP's_error_percent": {"HSE06": 5, "r²SCAN": 69, "PBEsol": 19}}, "VASP's_error_in_b_in_HSE06_percent": 2}}, "⁶⁹Ga": {"I": "3/2", "γ/2π_MHz/T": 10.248, "Q_barn": 0.171, "natural_abundance_percent": 60.108, "tests_on_radicals": {"with s-like spin": {"all_electron_a_in_HSE06_MHz": 1783, "VASP's_error_percent": {"HSE06": -1, "r²SCAN": -3, "PBEsol": 0}}, "with pure p spin": {"all_electron_a_in_HSE06_MHz": -310, "VASP's_error_percent": {"HSE06": 22, "r²SCAN": 31, "PBEsol": 5}}, "VASP's_error_in_b_in_HSE06_percent": -2}}}, "about_the_shells": "No symmetry was imposed on the runs. The approximate point group has those of the crystal's operations that keep the nearby atoms within 0.07 Å (0.2 Å in a flexible network, if its bonds match), and the main spins and their couplings within 15%, in HSE06 or on a mesh if one was run. Spins and tensors are averaged over it, since the supercell and its k-point often have less symmetry than the defect. Where they split like nuclei by more than that, the group found is too low. A shell is the nuclei of one element that lie about as far from the defect's middle and whose principal values match within about 5% of the largest, by symmetry or by chance. Its values are their mean, and its place, neighbours and axis are those of one of them. Only the defect's own atoms, those with the most spin and the most strongly coupled are given, and none that lies nearly as close to the defect's image in the next cell. The values are for one frozen structure, whose spin can be gathered on fewer atoms than ESR finds. A real centre that hops or tunnels between like distortions shows their average, and one on another of the host's sites may differ.", "approximate_point_group": "C1", "shells": [{"nucleus": "²⁵Mg", "count": 1, "role": "the defect's own", "place_Å": "1.58 -0.77 0.33", "from_the_nearest_atom_with_the_most_spin_Å": 1.97, "neighbours": "4 O at 1.87 to 1.99 Å", "spin_on_each_atom": {"HSE06": -0.007, "DD-PBE0": -0.007, "r²SCAN": -0.008, "PBEsol": -0.005}, "spin_in_its_sphere_in_HSE06": {"s": -0.003, "p": -0.003}, "isotropic_a_MHz": {"HSE06": 2.99, "DD-PBE0": 3.0, "r²SCAN": 2.84, "PBEsol": 2.5}, "axial_b_MHz": {"HSE06": 0.12, "DD-PBE0": 0.12, "r²SCAN": 0.1, "PBEsol": 0.09}, "principal_values_in_HSE06_MHz": [3.22, 2.98, 2.76], "quadrupole_coupling_eQVzz/h_MHz": {"HSE06": -17.0, "DD-PBE0": -17.0, "r²SCAN": -16.3, "PBEsol": -14.7}, "η_in_HSE06": 0.1}, {"nucleus": "²⁵Mg", "count": 1, "role": "the defect's own", "place_Å": "-1.58 0.77 -0.33", "from_the_nearest_atom_with_the_most_spin_Å": 2.08, "neighbours": "6 O at 2.01 to 2.13 Å", "spin_on_each_atom": {"HSE06": -0.004, "DD-PBE0": -0.004, "r²SCAN": -0.005, "PBEsol": -0.004}, "spin_in_its_sphere_in_HSE06": {"s": -0.001, "p": -0.001}, "isotropic_a_MHz": {"HSE06": 1.1, "DD-PBE0": 1.09, "r²SCAN": 1.13, "PBEsol": 1.1}, "axial_b_MHz": {"HSE06": -0.13, "DD-PBE0": -0.14, "r²SCAN": -0.1, "PBEsol": -0.09}, "principal_values_in_HSE06_MHz": [1.26, 1.2, 0.83], "axis_of_b_in_HSE06": "0.99 -0.11 0.11", "quadrupole_coupling_eQVzz/h_MHz": {"HSE06": -4.54, "DD-PBE0": -4.56, "r²SCAN": -3.98, "PBEsol": -3.36}, "η_in_HSE06": 0.82}, {"nucleus": "¹⁷O", "count": 1, "role": "the one with the most spin in HSE06", "place_Å": "0.48 0.82 -0.07", "neighbours": "1 Ga at 1.88 Å and 2 Mg at 1.97 to 2.08 Å", "spin_on_each_atom": {"HSE06": 0.793, "DD-PBE0": 0.804, "r²SCAN": 0.704, "PBEsol": 0.585}, "spin_in_its_sphere_in_HSE06": {"s": 0.013, "p": 0.645}, "isotropic_a_MHz": {"HSE06": -28.2, "DD-PBE0": -28.8, "r²SCAN": -47.2, "PBEsol": -14.4}, "core's_part_of_a_in_HSE06_MHz": 51.3, "axial_b_MHz": {"HSE06": -60.6, "DD-PBE0": -61.4, "r²SCAN": -54.4, "PBEsol": -44.3}, "principal_values_in_HSE06_MHz": [-149, 32.9, 31.7], "axis_of_b_in_HSE06": "-0.25 -0.02 0.97", "quadrupole_coupling_eQVzz/h_MHz": {"HSE06": -12.5, "DD-PBE0": -12.8, "r²SCAN": -10.7, "PBEsol": -7.87}, "η_in_HSE06": 0.38}, {"nucleus": "¹⁷O", "count": 1, "place_Å": "0.46 -2.34 -0.15", "from_the_nearest_atom_with_the_most_spin_Å": 3.17, "neighbours": "2 Ga at 1.90 to 2.05 Å and 1 Mg at 1.99 Å", "spin_on_each_atom": {"HSE06": 0.701, "DD-PBE0": 0.713, "r²SCAN": 0.617, "PBEsol": 0.523}, "spin_in_its_sphere_in_HSE06": {"s": 0.013, "p": 0.581}, "isotropic_a_MHz": {"HSE06": -33.2, "DD-PBE0": -33.9, "r²SCAN": -46.8, "PBEsol": -17.4}, "core's_part_of_a_in_HSE06_MHz": 46.7, "axial_b_MHz": {"HSE06": -54.7, "DD-PBE0": -55.6, "r²SCAN": -48.5, "PBEsol": -40.2}, "principal_values_in_HSE06_MHz": [-143, 21.9, 20.9], "axis_of_b_in_HSE06": "-0.26 0.02 0.97", "quadrupole_coupling_eQVzz/h_MHz": {"HSE06": -10.1, "DD-PBE0": -10.3, "r²SCAN": -8.17, "PBEsol": -5.84}, "η_in_HSE06": 0.48}, {"nucleus": "¹⁷O", "count": 1, "place_Å": "0.96 -2.28 -2.48", "from_the_nearest_atom_with_the_most_spin_Å": 3.96, "neighbours": "3 Ga at 1.87 to 2.02 Å", "spin_on_each_atom": {"HSE06": 0.247, "DD-PBE0": 0.241, "r²SCAN": 0.266, "PBEsol": 0.269}, "spin_in_its_sphere_in_HSE06": {"s": 0.008, "p": 0.218}, "isotropic_a_MHz": {"HSE06": -27.3, "DD-PBE0": -27.6, "r²SCAN": -30.4, "PBEsol": -17.8}, "core's_part_of_a_in_HSE06_MHz": 17.9, "axial_b_MHz": {"HSE06": -21.0, "DD-PBE0": -20.5, "r²SCAN": -22.0, "PBEsol": -21.4}, "principal_values_in_HSE06_MHz": [-69.2, -6.35, -6.23], "axis_of_b_in_HSE06": "-0.23 -0.02 0.97", "quadrupole_coupling_eQVzz/h_MHz": {"HSE06": 0.94, "DD-PBE0": 1.04, "r²SCAN": 0.68, "PBEsol": 0.76}, "η_in_HSE06": 0.05}, {"nucleus": "¹⁷O", "count": 1, "place_Å": "0.94 0.76 -2.51", "from_the_nearest_atom_with_the_most_spin_Å": 2.48, "neighbours": "3 Ga at 1.86 to 2.00 Å", "spin_on_each_atom": {"HSE06": 0.15, "DD-PBE0": 0.143, "r²SCAN": 0.178, "PBEsol": 0.2}, "spin_in_its_sphere_in_HSE06": {"s": 0.006, "p": 0.134}, "isotropic_a_MHz": {"HSE06": -18.3, "DD-PBE0": -18.3, "r²SCAN": -21.0, "PBEsol": -12.8}, "core's_part_of_a_in_HSE06_MHz": 11.1, "axial_b_MHz": {"HSE06": -13.1, "DD-PBE0": -12.6, "r²SCAN": -15.1, "PBEsol": -16.0}, "principal_values_in_HSE06_MHz": [-44.4, -5.25, -5.12], "axis_of_b_in_HSE06": "-0.21 0.02 0.98", "quadrupole_coupling_eQVzz/h_MHz": {"HSE06": 2.97, "DD-PBE0": 3.08, "r²SCAN": 2.39, "PBEsol": 2.19}, "η_in_HSE06": 0.05}, {"nucleus": "⁶⁹Ga", "count": 1, "place_Å": "1.48 2.37 0.33", "from_the_nearest_atom_with_the_most_spin_Å": 1.88, "neighbours": "4 O at 1.82 to 1.88 Å", "spin_on_each_atom": {"HSE06": -0.006, "DD-PBE0": -0.006, "r²SCAN": -0.007, "PBEsol": -0.004}, "spin_in_its_sphere_in_HSE06": {"s": -0.005, "p": -0.01, "d": 0.005}, "isotropic_a_MHz": {"HSE06": -38.3, "DD-PBE0": -38.2, "r²SCAN": -38.8, "PBEsol": -33.3}, "axial_b_MHz": {"HSE06": -0.57, "DD-PBE0": -0.57, "r²SCAN": -0.68, "PBEsol": -0.74}, "principal_values_in_HSE06_MHz": [-39.5, -38.3, -37.3], "quadrupole_coupling_eQVzz/h_MHz": {"HSE06": 27.1, "DD-PBE0": 27.5, "r²SCAN": 24.0, "PBEsol": 21.3}, "η_in_HSE06": 0.61}, {"nucleus": "⁶⁹Ga", "count": 1, "place_Å": "1.47 -3.88 0.31", "from_the_nearest_atom_with_the_most_spin_Å": 4.82, "neighbours": "4 O at 1.81 to 1.90 Å", "spin_on_each_atom": {"HSE06": -0.006, "DD-PBE0": -0.006, "r²SCAN": -0.006, "PBEsol": -0.003}, "spin_in_its_sphere_in_HSE06": {"s": -0.004, "p": -0.008, "d": 0.004}, "isotropic_a_MHz": {"HSE06": -32.7, "DD-PBE0": -32.7, "r²SCAN": -33.3, "PBEsol": -27.7}, "axial_b_MHz": {"HSE06": 0.43, "DD-PBE0": 0.44, "r²SCAN": 0.54, "PBEsol": 0.58}, "principal_values_in_HSE06_MHz": [-33.6, -32.8, -31.9], "quadrupole_coupling_eQVzz/h_MHz": {"HSE06": 29.5, "DD-PBE0": 29.9, "r²SCAN": 26.3, "PBEsol": 23.7}, "η_in_HSE06": 0.63}], "agreement_between_methods": {"about": "Each is against HSE06. The overlap is 1 − Σ|s − s′|/Σ(|s| + |s′|) over all atoms, and is 1 where their spins are the same. The counts and the mean are over the shells above that have a principal value of 5 MHz or more in HSE06, and the mean is of the changes' sizes, in the principal value whose axis lies nearest to that of HSE06's largest. DD-PBE0 has nearly HSE06's share of exact exchange in this host, so their agreement is little test.", "DD-PBE0": {"overlap_of_the_atoms'_spins": 0.99, "shells_with_the_same_sign_of_a": "6 of 6", "same_strongest_shell": true, "mean_change_in_the_largest_principal_value_percent": 1}, "r²SCAN": {"overlap_of_the_atoms'_spins": 0.92, "shells_with_the_same_sign_of_a": "6 of 6", "same_strongest_shell": true, "mean_change_in_the_largest_principal_value_percent": 5}, "PBEsol": {"overlap_of_the_atoms'_spins": 0.82, "shells_with_the_same_sign_of_a": "6 of 6", "same_strongest_shell": true, "mean_change_in_the_largest_principal_value_percent": 17}}, "host_crystal": {"space_group": "C2/m", "primitive_cell_Å": ["0.0000 3.0398 0.0000", "-1.3888 0.0000 5.6410", "6.1283 -1.5199 0.0022"], "supercell_matrix": [[-2, -2, -1], [-4, 1, 0], [1, -1, -2]], "nearest_image_Å": 12.6}, "run_times": ["a rough start in PBEsol or PBEsol+U, an HSE06 relaxation, and the couplings in HSE06 and then in the three other methods, in VASP (170 atoms): 7,821 s on 32 vCPUs (AMD EPYC)."]}